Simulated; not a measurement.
{"formula": "NaGaBr4", "space_group": "Pnma", "property": "surface energy and band edges", "of": {"face": "(0 1 1)", "termination": "Br, with Br at 0.45 Å and Br at 0.61 Å beneath it as cut"}, "method": {"name": "r²SCAN+rVV10 on a slab, with HSE06 for the band edges that are marked so", "program": "dft", "known_error": "In our tests on ten faces, ionisation energies were on average 0.4 eV off in HSE06 and 0.8 in r²SCAN, and up to 1.1 and 1.7 too low (MgO), and seven faces' affinities 0.3 and 0.4 eV off on average, and up to 0.9 and 1.2; the surface energy is untested."}, "notes": ["The cut breaks 2.8 Na–Br (3.03 Å) bonds per nm², for the two new faces together.", "The slab is bare and stoichiometric. A learned potential (PET-OMat) chose its cut and starting positions, from which r²SCAN+rVV10 relaxed it, with its middle held. A reconstruction may have been missed.", "The remaining notes are on the crystal's structure and ground state.", "The gap of a halide in r²SCAN+rVV10 is typically 25 to 35% too narrow, by our tests."], "values": {"surface_energy_J_per_m2": 0.12, "ionisation_energy_eV": 7.33, "electron_affinity_eV": 3.3, "ionisation_energy_hse06_eV": 7.81, "electron_affinity_hse06_eV": 3.03, "gap_at_face_eV": 4.04, "tensile_surface_stress_averaged_over_directions_N_per_m": 0.0, "outer_atoms_move_out_from_slab_middle_A": {"Br": -0.16}}, "structure": {"cell": {"a": 13.708, "b": 7.376, "c": 7.336}, "sites": [["Na", "4c", 0.153, 0.25, 0.0503], ["Ga", "4c", 0.3992, 0.25, 0.2972], ["Br", "4c", 0.037, 0.25, 0.3854], ["Br", "4c", 0.4476, 0.25, 0.6034], ["Br", "8d", 0.2008, 0.4987, 0.7346]], "relaxed_in": "r²SCAN+rVV10", "starting_structure": "a calculated one from the Materials Project", "slab": {"atoms": 72, "thickness_A": 15.6, "surface_cell": {"a": 10.4, "b": 13.71, "gamma": 90.0}}}, "ground_state": {"method": "r²SCAN+rVV10", "program": "dft", "energy_above_hull_meV_per_atom": 0, "magnetic_order": "none"}, "run_times": {"this_property": ["The learned potential PET-OMat, first guess at the structure, which DFT may not use (24 atoms): 8 s on 4 vCPUs (AMD EPYC).", "The learned potential PET-OMat, screening and relaxations of candidate slabs, 3 runs (at most 128 atoms): from 38 s (1 face) to 10 min (13 faces) on 16 vCPUs, summing to 12 min.", "r²SCAN+rVV10 relaxation in a fixed cell, 6 runs (cell with vacuum): from 20 s (24 atoms, 9 k-points, 4 steps) to 90 s (72 atoms, 4 k-points, 6 steps) on 16 vCPUs (Intel Xeon), summing to 4.9 min.", "r²SCAN+rVV10 single point, 7 runs (cell with vacuum): from 9 s (48 atoms, 2 k-points) to 42 s (72 atoms, 4 k-points) on 16 vCPUs, summing to 2.6 min.", "r²SCAN+rVV10 single point, 5 runs (24 atoms): from 28 s (18 k-points) to 42 s (9 k-points, cell with vacuum) on 4 vCPUs (Intel Xeon), summing to 3.0 min.", "r²SCAN+rVV10 single point with band energies, 3 runs (cell with vacuum): from 47 s (48 atoms, 9 k-points, bands at 16 k-points) to 2.2 min (72 atoms, 4 k-points, bands at 12 k-points) on 16 vCPUs (Intel Xeon), summing to 4.0 min.", "r²SCAN+rVV10 single point with band energies (24 atoms, 8 k-points, bands at 1 k-point): 21 s on 4 vCPUs (Intel Xeon).", "HSE06 single point (24 atoms, 8 k-points): 24 s on 32 vCPUs (Intel Xeon).", "HSE06 single point, 3 runs (cell with vacuum): from 31 s (24 atoms, 4 k-points) to 1.7 min (48 atoms, 2 k-points) on 16 vCPUs (Intel Xeon), summing to 2.8 min.", "Together these used 7.5 vCPU-hours.", "These runs were for 3 cuts of its faces together."]}}